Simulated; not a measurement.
{"formula": "Sr2Pd2Ag3", "space_group": "C2/m", "property": "optical response and colour of a metal", "method": {"name": "r²SCAN", "program": "dft", "known_error": "In our tests on 21 metals, its reflectance near 633 nm missed the measured one by 4 percentage points in the median, but by 19 to 28 in copper, TiN and AuAl₂, and in an earlier test by 38 in VN."}, "notes": ["The spectrum is that of independent particles, without local fields or spin–orbit coupling. The free electrons' damping isn't calculated, but taken as 0.1 eV. The transitions between bands are smeared by 0.1 eV, and their lifetimes, which would smooth peaks and dips, are left out.", "A reflectance is a flat surface's at normal incidence, and the colour is that of its mirror reflection in daylight. They and ε are means over polarisations. The film is free-standing and has that mean ε, and the sunlight is AM1.5G. The sphere is far smaller than the wavelength, and a value for a range is a mean over photon energy.", "r²SCAN puts the filled d bands of Ag too high, so any transitions from them begin too low, in a true metal by some tenths of an eV.", "The lowest plasmon is taken as the first energy at which ε₁ rises through zero with an ε₂ under 2, or under 5 if that zero is sharp. The strongest peak of energy loss can lie far higher. Over 8 eV ε₁ often grazes zero, so the plasmon can be many eV wide, and another zero could have counted. Its energy hasn't been tested against measurement."], "structure": {"cell": {"a": 10.355, "b": 4.279, "c": 7.247, "beta": 99.49}, "sites": [["Sr", "4i", 0.3766, 0, 0.6691], ["Pd", "4i", 0.0866, 0, 0.662], ["Ag", "2a", 0, 0, 0], ["Ag", "4i", 0.3103, 0, 0.1049]], "relaxed_in": "r²SCAN", "starting_structure": "a calculated one from the Alexandria database"}, "values": {"unscreened_plasma_energy_of_free_electrons_eV": 4.05, "least_unscreened_plasma_energy_over_polarisations_eV": 3.64, "polarisation_of_plasmon_and_onset": "in the direction in which the crystal conducts best", "lowest_plasmon_eV": 8.26, "interband_onset_eV": null, "reflectance_percent": {"450 nm": 44, "550 nm": 47, "633 nm": 52, "650 nm": 52}, "permittivity_at_633_nm": {"ε1": -3.5, "ε2": 11}, "interband_ε2": {"0.5 eV": 57, "0.75 eV": 40, "1 eV": 24, "1.25 eV": 17, "1.5 eV": 12, "2 eV": 10, "3 eV": 7.3, "5 eV": 4.2}, "plasmonic_quality_−ε1/ε2_at_633_nm": 0.34, "colour_CIELAB": {"L*": 75, "a*": 3, "b*": 5, "C*": 6}, "sunlight_absorbed_by_an_opaque_piece_percent": 42, "daylight_through_a_10_nm_film_percent": 43, "width_of_hyperbolic_range_eV": 0.0, "absorption_of_a_small_sphere_in_water_um2_per_um3": {"400 to 700 nm": 28, "700 to 1350 nm": 8.2}, "mean_interband_ε2_from_800_to_2500_nm": 28}, "ground_state": {"method": "r²SCAN", "program": "dft", "energy_above_hull_meV_per_atom": 60, "magnetic_order": "none"}, "notes_on_the_results": {"notes": ["The free electrons' plasma energy is 4.05 eV (4.4 at 44° from c, 4.1 along b and 3.6 at 35° from a). The plasmon is given for light polarised in the direction in which the crystal conducts best. That polarisation's ε₁ first rises through zero at 6.74 eV, but with an ε₂ of 2.1 that is too damped to count as a plasmon. With such a loss a zero counts only if its width is under a fifth of its energy, and this one's width is 3.17 eV. The lowest zero that is sharp, or has little loss, is the plasmon at 8.26 eV.", "For light polarised in the direction in which the crystal conducts best, the ε₂ of the transitions between bands is already over 1 at 0.3 eV, the lowest energy that is looked at, so no onset is given. A clear window, in which it stays under 1 just above the plasmon, is looked for only where the plasmon lies under 5 eV.", "At 633 nm, by axis, ε is −6.1 + 10i perpendicular to the ab plane, −4.6 + 11i along b and 0.08 + 10i along a. Depending on the polarisation, the reflectance runs from 43 to 58%, a contrast of 15 points.", "The absorption of a small sphere of it in water has no strong, clear peak between 0.5 and 5 eV, but rises to 80 μm² per μm³ by 5 eV. The sphere's plasmon needs ε₁ near −3.5 and a small ε₂.", "From 6.33 eV to 8 eV, the highest that is looked at, ε₁ is negative for one polarisation and positive for another, and that is the widest of several such stretches. But to count as hyperbolic it has to be larger in size than ε₂ in both, and no such range is 0.05 eV wide. Within that stretch it comes nearest at 6.96 eV, where ε is −0.72 + 2.7i at 13° from a and 0.54 + 2.3i at 22° from c."]}, "run_times": {"this_property": ["r²SCAN single point with independent-particle optics (7 atoms, 400 k-points, 200-point k-mesh for the optics, 123 bands, k·p interpolation between the k-points): 2.3 min on 4 vCPUs (AMD EPYC)."]}}